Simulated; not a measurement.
{"formula": "ZnGeO3", "space_group": "Pnma", "property": "pair of antisites", "of": {"defect": "Ge and Zn on each other's sites", "charge": 0}, "method": {"name": "r²SCAN supercell, relaxed in a fixed cell", "program": "dft", "known_error": "It wasn't checked against measurement; in our tests larger cells changed it by up to 0.52 eV, and may change it by more where the two atoms aren't neighbours or leave their sites."}, "notes": ["Two nearby atoms of unlike elements, from among Ge and Zn, were exchanged in a supercell of 80 atoms that repeats every 10.0 Å, and all atoms were relaxed in the fixed cell.", "Only the neutral defect was calculated, though in a crystal with a gap a charged one may cost less.", "The remaining notes are on the crystal's structure and ground state.", "The gap in r²SCAN is typically 20 to 30% too narrow, by our tests."], "structure": {"cell": {"a": 5.073, "b": 7.314, "c": 4.992}, "sites": [["Zn", "4c", 0.0393, 0.25, 0.4951], ["Ge", "4a", 0, 0, 0], ["O", "4c", 0.4419, 0.25, 0.6142], ["O", "8d", 0.191, 0.5608, 0.6849]], "relaxed_in": "r²SCAN", "starting_structure": "a calculated one from the Materials Cloud three-dimensional crystals database, as copied in the data set Massive Atomic Diversity"}, "values": {"energy_to_exchange_two_nearby_atoms_eV": 1.17}, "ground_state": {"method": "r²SCAN", "program": "dft", "energy_above_hull_meV_per_atom": 100, "magnetic_order": "none"}, "notes_on_the_results": {"notes": ["The cheapest pair is Ge–Zn (2.97 Å), whose exchange takes 1.17 eV.", "The mean distance to the atoms that were nearest to each site goes from 1.90 to 2.07 Å with Zn on Ge's site (6 O, which end at 1.96 to 2.27 Å) and from 2.05 to 1.93 Å with Ge on Zn's site (4 O, which end at 1.88 to 2.05 Å). The distances that shorten by 0.4 Å or more, to under 3.6 Å, are 2 Ge–O from 2.53 to 1.96 Å and 2 O–O from 3.81 to 3.21 Å.", "The crystal's gap in r²SCAN is 2.76 eV, and the swap leaves no level deep in it, and no free electrons or holes. Its filled levels lie up to about 0.2 eV above the valence band.", "A learned potential (PET-OMat) gave DFT its first guesses, and found no other low minimum by pushing the atoms around this pair, leaving aside any in which it goes back. Also relaxed: Ge–Zn (3.12 Å), 0.37 eV higher; Ge–Zn (3.29 Å), 0.38 eV higher; Ge–Zn (3.08 Å), 0.38 eV higher.", "The remaining notes are on the crystal's structure and ground state.", "Another structure of this formula, one from the Materials Project in space group R-3, lies 84 meV per atom below the crystal."]}, "run_times": {"this_property": ["The learned potential PET-OMat, relaxations of a supercell with an antisite pair (80 atoms, 4 defect positions): 58 s on 16 vCPUs (AMD EPYC).", "r²SCAN relaxation in a fixed cell, 5 runs (80 atoms, 2×2×2 k-mesh, 5 steps): 22 to 31 s each on 16 vCPUs (AMD EPYC), summing to 2.1 min.", "r²SCAN single point, 9 runs (80 atoms): from 22 s (2×2×2 k-mesh, spin-polarised) to 54 s (3×3×3 k-mesh) on 16 vCPUs (AMD EPYC), summing to 4.8 min.", "r²SCAN single point, 2 runs (20 atoms): 8 s (32 k-points) and 13 s (108 k-points) on 4 vCPUs (AMD EPYC).", "Together these used 2.1 vCPU-hours.", "Its runs, timed or not, include those on the perfect crystal."]}}